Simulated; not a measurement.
{"material": "amorphous Sc₀.₅Si₀.₅O₁.₀₇N₀.₄₆ on 4H-SiC", "family": "amorphous insulators on GaN and silicon carbide", "design": {"channel": "4H-SiC", "host": "Sc", "guest": "Si", "share": 0.5, "nitrogen": 0.3}, "what": "one cell of amorphous Sc₀.₅Si₀.₅O₁.₀₇N₀.₄₆", "formula": "Sc23N21O49Si23", "method": "Quenched from the melt with the learned potential PET-MAD, which also gave the vibrations, and relaxed with its cell in r²SCAN (our DFT code). The gap with vibrations is from one snapshot, so its difference from the gap at rest is noisy. A gap is at Γ. It passes over one filled level for every 20 anions, and up to as many empty ones that are spread over fewer than ten atoms. The optical permittivity is from r²SCAN in VASP.", "check_against_measurements": {"summary": "Barriers for holes were compared with 18 photoemission values from three groups, mostly of simple oxides on GaN. A change of insulator within one group's values was 0.63 eV off, against 1.03 eV for predicting no change, but among the metal oxides alone it was hardly better than predicting no change. Barriers for electrons failed the same check (1.6 eV off, no better than no change), and oxynitrides, the interface's own dipole and the other properties are unchecked.", "properties": {"barrier for holes": {"bar": "missed, with an error in a change of 0.63 eV, where 0.5 was allowed and predicting no change gives 1.03", "least_change_taken_as_resolved": "0.65 eV"}}, "failed": {"barrier for electrons": "an error in a change of 1.63 eV, against a bar of 0.50 and 1.60 for predicting no change"}}, "known_limit": "Against 12 measured cases on GaN and SiC, ten of this method's conduction edges were within about 0.8 eV, as often high as low. MgO's was about 3 eV too low, and that of an oxide of Al and Ti 1.5 eV too high. So a change in the barrier for electrons between insulators was no better than predicting none.", "caveats": ["By our own rule, a cell is partly crystallised if its cations' strongest Bragg peak is over half a perfect crystal's. Glassy ones have 0.15 to 0.4 of it, and some lie between.", "The hybrid's gaps of these glasses can miss those of real films by about 2 eV either way. Silica's is 9.9 eV against a measured 8.9 (Afanas'ev and Stesmans, 2000), and MgO's barriers on GaN are 2.3 eV for holes and 0.1 for electrons, against a measured 1.2 and 2.8 (Supardan and colleagues, 2019)."], "quench_ps": 13.8, "partly_crystallised": false, "density_g_cm3": 2.853, "optical_permittivity_zz": 3.416, "gap_ev": {"r2scan": 3.989, "hse06": 4.719, "dielectric_dependent_pbe0": 5.87, "dielectric_dependent_pbe0_with_vibrations": 5.791}, "cations": {"Sc": {"anions_around": 5.652, "median_bond_angstrom": 2.157}, "Si": {"anions_around": 4.0, "median_bond_angstrom": 1.674}}, "largest_force_left_ev_angstrom": 0.035, "structure_from_learned_potential": {"lattice_angstrom": [[11.708, 0.0, 0.0], [0.0, 11.708, 0.0], [0.0, 0.0, 11.708]], "sites_fractional": [["Sc", 0.7083, 0.8339, 0.4421], ["O", 0.7148, 0.1951, 0.9891], ["O", 0.1579, 0.9797, 0.6986], ["O", 0.1971, 0.4556, 0.4869], ["N", 0.371, 0.8951, 0.2787], ["O", 0.0196, 0.7812, 0.1624], ["Sc", 0.0932, 0.3174, 0.1985], ["Sc", 0.3456, 0.5081, 0.4167], ["N", 0.4112, 0.5342, 0.5962], ["Si", 0.6389, 0.0597, 0.4759], ["N", 0.5792, 0.2336, 0.8017], ["O", 0.9851, 0.4416, 0.2597], ["Si", 0.7064, 0.2666, 0.8696], ["Si", 0.0204, 0.7758, 0.885], ["Si", 0.7396, 0.545, 0.169], ["O", 0.9254, 0.1024, 0.9075], ["O", 0.6067, 0.5479, 0.1223], ["Si", 0.2681, 0.0062, 0.2635], ["O", 0.7152, 0.7787, 0.081], ["O", 0.2759, 0.2196, 0.5515], ["Sc", 0.1384, 0.3146, 0.84], ["Sc", 0.5728, 0.3354, 0.4327], ["N", 0.2494, 0.2807, 0.1369], ["O", 0.1519, 0.549, 0.1221], ["Sc", 0.8561, 0.0277, 0.3141], ["Sc", 0.0919, 0.8144, 0.328], ["O", 0.7533, 0.4074, 0.1828], ["N", 0.3028, 0.0922, 0.3743], ["O", 0.2713, 0.0498, 0.1316], ["N", 0.6105, 0.1726, 0.3903], ["O", 0.9265, 0.9869, 0.1278], ["N", 0.8471, 0.5917, 0.079], ["O", 0.1353, 0.9639, 0.2748], ["O", 0.1338, 0.4267, 0.687], ["Si", 0.0358, 0.2133, 0.4544], ["Si", 0.1249, 0.5302, 0.9808], ["O", 0.5555, 0.5059, 0.3869], ["N", 0.9838, 0.7643, 0.7453], ["O", 0.8251, 0.707, 0.5174], ["Sc", 0.2285, 0.0283, 0.5327], ["Sc", 0.8729, 0.4861, 0.9221], ["O", 0.3466, 0.6325, 0.0521], ["Si", 0.9081, 0.1421, 0.7736], ["N", 0.45, 0.4127, 0.0074], ["N", 0.4099, 0.6878, 0.4145], ["N", 0.0813, 0.8932, 0.9526], ["Si", 0.9927, 0.8809, 0.0701], ["Sc", 0.8157, 0.3701, 0.5971], ["O", 0.5491, 0.9523, 0.436], ["O", 0.4398, 0.735, 0.661], ["Sc", 0.3964, 0.3492, 0.1838], ["Sc", 0.1016, 0.0401, 0.8545], ["Si", 0.3729, 0.6231, 0.7151], ["Si", 0.3176, 0.7857, 0.3626], ["O", 0.7631, 0.3977, 0.425], ["Sc", 0.4329, 0.278, 0.883], ["N", 0.229, 0.7071, 0.2712], ["O", 0.7753, 0.6547, 0.8736], ["Si", 0.2871, 0.2299, 0.4092], ["Sc", 0.7134, 0.5651, 0.4557], ["Sc", 0.8321, 0.6348, 0.7046], ["O", 0.752, 0.1348, 0.2167], ["Sc", 0.6238, 0.3788, 0.0569], ["O", 0.4249, 0.5811, 0.8386], ["O", 0.5501, 0.032, 0.2177], ["O", 0.2352, 0.8533, 0.4539], ["O", 0.6096, 0.6962, 0.5198], ["N", 0.5887, 0.8046, 0.2762], ["O", 0.7438, 0.5188, 0.6183], ["N", 0.7325, 0.6376, 0.2804], ["N", 0.9887, 0.3325, 0.5258], ["O", 0.9012, 0.8028, 0.976], ["N", 0.7274, 0.4005, 0.9159], ["N", 0.0619, 0.6408, 0.9215], ["O", 0.5564, 0.2641, 0.1859], ["O", 0.013, 0.817, 0.4924], ["Si", 0.3781, 0.5275, 0.9586], ["N", 0.3855, 0.3342, 0.3808], ["Si", 0.2729, 0.6149, 0.1713], ["Si", 0.8004, 0.7058, 0.9984], ["Si", 0.2739, 0.1641, 0.054], ["O", 0.8092, 0.8543, 0.2879], ["O", 0.1791, 0.1644, 0.946], ["Si", 0.9611, 0.6865, 0.4854], ["Si", 0.6476, 0.2011, 0.6813], ["O", 0.9821, 0.6649, 0.3508], ["O", 0.0328, 0.2081, 0.7628], ["O", 0.2439, 0.4841, 0.9255], ["O", 0.9517, 0.247, 0.1465], ["O", 0.3973, 0.1649, 0.9937], ["O", 0.9205, 0.5042, 0.7623], ["O", 0.3616, 0.5237, 0.2351], ["O", 0.9312, 0.1806, 0.3672], ["O", 0.0444, 0.4159, 0.9655], ["Sc", 0.9898, 0.603, 0.1982], ["Sc", 0.5317, 0.628, 0.2706], ["O", 0.2398, 0.6456, 0.7247], ["N", 0.7885, 0.2229, 0.7438], ["Si", 0.4757, 0.6671, 0.5428], ["N", 0.7664, 0.9953, 0.4578], ["Sc", 0.8587, 0.1366, 0.0624], ["O", 0.0745, 0.0916, 0.51], ["Sc", 0.081, 0.6048, 0.735], ["Sc", 0.0131, 0.9096, 0.641], ["Si", 0.5102, 0.9251, 0.2976], ["Sc", 0.2967, 0.3756, 0.6269], ["N", 0.0093, 0.578, 0.5654], ["O", 0.6457, 0.3039, 0.5877], ["O", 0.9129, 0.0246, 0.7042], ["O", 0.3008, 0.3066, 0.7798], ["Sc", 0.8593, 0.3276, 0.2921], ["Si", 0.6141, 0.152, 0.2476], ["O", 0.145, 0.2582, 0.3676], ["Si", 0.0735, 0.4468, 0.5545], ["Si", 0.7177, 0.7748, 0.221], ["O", 0.6151, 0.0859, 0.6123]]}, "structure_after_r2scan": {"lattice_angstrom": [[11.952, 0.161, -0.11], [0.161, 11.569, 0.008], [-0.11, 0.008, 11.613]], "sites_fractional": [["Sc", 0.7044, 0.8285, 0.4438], ["O", 0.7047, 0.1987, 0.9907], ["O", 0.1631, 0.9793, 0.7004], ["O", 0.1915, 0.4599, 0.4868], ["N", 0.3715, 0.8933, 0.2784], ["O", 0.0219, 0.7816, 0.1659], ["Sc", 0.0859, 0.3252, 0.1699], ["Sc", 0.3315, 0.5156, 0.4125], ["N", 0.4098, 0.5309, 0.5917], ["Si", 0.6336, 0.0572, 0.479], ["N", 0.5794, 0.2433, 0.7996], ["O", 0.9859, 0.4421, 0.2523], ["Si", 0.7048, 0.2708, 0.8689], ["Si", 0.0194, 0.7792, 0.8894], ["Si", 0.7405, 0.5456, 0.1665], ["O", 0.9212, 0.113, 0.917], ["O", 0.6098, 0.5511, 0.1177], ["Si", 0.2673, 0.0042, 0.2606], ["O", 0.7163, 0.7827, 0.0788], ["O", 0.2694, 0.2195, 0.5483], ["Sc", 0.1435, 0.3173, 0.8397], ["Sc", 0.5583, 0.3337, 0.4313], ["N", 0.2483, 0.2815, 0.1334], ["O", 0.1573, 0.5462, 0.1288], ["Sc", 0.8488, 0.0247, 0.322], ["Sc", 0.0964, 0.8132, 0.3312], ["O", 0.7552, 0.4063, 0.1804], ["N", 0.2993, 0.0921, 0.3719], ["O", 0.2704, 0.0463, 0.1273], ["N", 0.604, 0.17, 0.3916], ["O", 0.9218, 0.9874, 0.1359], ["N", 0.847, 0.5936, 0.0807], ["O", 0.1394, 0.9592, 0.2691], ["O", 0.1355, 0.4256, 0.6875], ["Si", 0.0379, 0.2119, 0.4491], ["Si", 0.1276, 0.5307, 0.9873], ["O", 0.5638, 0.501, 0.3837], ["N", 0.9885, 0.7673, 0.7473], ["O", 0.8266, 0.7067, 0.5138], ["Sc", 0.2324, 0.03, 0.5331], ["Sc", 0.8742, 0.4842, 0.927], ["O", 0.3376, 0.6343, 0.0475], ["Si", 0.9081, 0.1494, 0.782], ["N", 0.4481, 0.4126, 0.0063], ["N", 0.4157, 0.6859, 0.4129], ["N", 0.0758, 0.8984, 0.9571], ["Si", 0.992, 0.8848, 0.075], ["Sc", 0.8185, 0.3566, 0.5869], ["O", 0.5475, 0.9503, 0.4358], ["O", 0.4416, 0.7321, 0.6588], ["Sc", 0.3941, 0.3464, 0.1797], ["Sc", 0.0989, 0.0404, 0.8516], ["Si", 0.3711, 0.623, 0.7092], ["Si", 0.3214, 0.7858, 0.3639], ["O", 0.7705, 0.3918, 0.4216], ["Sc", 0.4332, 0.2747, 0.8827], ["N", 0.2337, 0.7031, 0.2768], ["O", 0.7827, 0.6584, 0.8711], ["Si", 0.2782, 0.2317, 0.4038], ["Sc", 0.7178, 0.5577, 0.4537], ["Sc", 0.8439, 0.631, 0.7031], ["O", 0.745, 0.1292, 0.2197], ["Sc", 0.6238, 0.3796, 0.0574], ["O", 0.4183, 0.5798, 0.8361], ["O", 0.5437, 0.0329, 0.216], ["O", 0.2386, 0.8529, 0.4554], ["O", 0.6117, 0.6865, 0.5229], ["N", 0.5879, 0.8033, 0.274], ["O", 0.7623, 0.5108, 0.6163], ["N", 0.733, 0.6365, 0.2804], ["N", 0.9923, 0.3322, 0.5231], ["O", 0.9019, 0.8056, 0.9794], ["N", 0.731, 0.4031, 0.9183], ["N", 0.0655, 0.644, 0.929], ["O", 0.5564, 0.2684, 0.1893], ["O", 0.0109, 0.8195, 0.4909], ["Si", 0.3727, 0.5274, 0.9555], ["N", 0.3755, 0.3366, 0.381], ["Si", 0.2752, 0.6152, 0.1712], ["Si", 0.8027, 0.7099, 0.9977], ["Si", 0.275, 0.1628, 0.0517], ["O", 0.8032, 0.854, 0.29], ["O", 0.1829, 0.1638, 0.9407], ["Si", 0.9605, 0.6883, 0.4851], ["Si", 0.6446, 0.2045, 0.68], ["O", 0.9894, 0.6624, 0.3525], ["O", 0.0256, 0.2205, 0.7719], ["O", 0.24, 0.4829, 0.9225], ["O", 0.9462, 0.2452, 0.1461], ["O", 0.3985, 0.1645, 0.9983], ["O", 0.9352, 0.5064, 0.7747], ["O", 0.3681, 0.524, 0.2315], ["O", 0.9286, 0.1761, 0.3699], ["O", 0.051, 0.4139, 0.9839], ["Sc", 0.9906, 0.6049, 0.1969], ["Sc", 0.5332, 0.6256, 0.27], ["O", 0.2405, 0.6486, 0.7152], ["N", 0.7845, 0.2205, 0.7437], ["Si", 0.4801, 0.6605, 0.5424], ["N", 0.7602, 0.9909, 0.4658], ["Sc", 0.8484, 0.1364, 0.0673], ["O", 0.0781, 0.0885, 0.5076], ["Sc", 0.0872, 0.6065, 0.7396], ["Sc", 0.0219, 0.9109, 0.6399], ["Si", 0.5078, 0.9242, 0.296], ["Sc", 0.2953, 0.375, 0.623], ["N", 0.0075, 0.581, 0.5719], ["O", 0.6437, 0.3055, 0.5828], ["O", 0.934, 0.0281, 0.7197], ["O", 0.303, 0.3055, 0.7781], ["Sc", 0.8663, 0.3286, 0.2904], ["Si", 0.6105, 0.1501, 0.2487], ["O", 0.1394, 0.2584, 0.3604], ["Si", 0.0717, 0.4478, 0.5554], ["Si", 0.7151, 0.7753, 0.2202], ["O", 0.6082, 0.087, 0.615]]}, "run_times": ["r²SCAN and HSE06 on the channel's crystal in our DFT code (8 atoms): 8 s on 16 vCPUs (Intel Xeon).", "melt, quench and vibrations of the glass with PET-MAD, 6 runs (116 atoms): 2,148 to 4,333 s each on 4 vCPUs (AMD EPYC).", "r²SCAN relaxation of the glass in our DFT code, 6 runs (116 atoms): 137 to 401 s each on 16 vCPUs (AMD EPYC, Intel Xeon).", "levels of the glass in our DFT code, once with HSE06 and twice with dielectric-dependent PBE0, 6 runs (116 atoms): 233 to 393 s each on 16 vCPUs (AMD EPYC, Intel Xeon).", "melt and quench of the insulator on the channel with PET-MAD, 10 runs (289 atoms): 1,191 to 6,418 s each on 16 vCPUs (AMD EPYC, Intel Xeon).", "r²SCAN relaxation of the stack in our DFT code, 10 runs (385 atoms): 207 to 431 s each on 16 vCPUs (Intel Xeon)."]}